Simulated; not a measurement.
{"formula": "TiTe5", "space_group": "Cm", "property": "orbital make-up of the electronic states", "method": {"name": "r²SCAN+rVV10, with Löwdin's projections of the states", "program": "our DFT code", "known_error": "In our tests on 61 crystals, our DFT code and VASP agreed within 0.05 eV on a centre and 1 point on a share nine times in ten, but another choice of orbitals often changes a share by 10 to 60% of itself, and typically moves a centre by 0.1 eV, or by 0.3 for an early metal's d and 0.7 for a metal's p."}, "notes": ["Our DFT code projects the states on free atoms' orbitals, made orthogonal by Löwdin's method, and our own script averages over energy, so counts and shares are approximate.", "A shell's centre is the mean energy of the middle 80% of its filled states, over all its element's atoms, and its marks are the means around their 10% and 90% points. Its count includes its share of the bonds, so a formally empty shell has one too.", "Energies are from the valence-band top, and states are counted down to −17 eV. A shell may have gaps between its marks, so its centre is a mean and needn't be a level. Weight in a distant band can pull a mark far out, and the centre too.", "The shares of the highest filled and the lowest empty state are means over any states that are degenerate with them. Those within 0.3 eV can differ, since a flatter band nearby can outweigh that state.", "The rest of the states lies in shells that aren't named, such as most elements' outer s, or in no orbital, as between the atoms. Most metals' empty p shells aren't projected on, so their neighbours' counts and shares take in part of that weight.", "These states are calculated without spin–orbit coupling, which would split Te 5p, and could mix or swap the make-up of the band edges.", "The remaining notes are on the crystal's structure and ground state.", "With spin–orbit coupling a gap in r²SCAN+rVV10 is usually too narrow, so it needn't be nearer the real one than the gap without."], "caution": "The crystal's structure or ground state is in some doubt; see the notes after the results.", "values": {"filled_shells": {"Ti 3d": {"electrons_per_atom": 2.9, "centre_eV": -2.16, "lower_mark_eV": -6.0, "upper_mark_eV": -0.9}, "Te 5s": {"electrons_per_atom": 1.9, "centre_eV": -11.44, "lower_mark_eV": -13.4, "upper_mark_eV": -7.2}, "Te 5p": {"electrons_per_atom": 4.1, "centre_eV": -3.16, "lower_mark_eV": -6.2, "upper_mark_eV": -1.0}}, "shares_within_0.3_eV_of_the_valence_band_top_percent": {"Te 5p": 76, "Ti 3d": 16, "Te 5s": 5, "the rest": 3}, "shares_within_0.3_eV_of_the_conduction_band_bottom_percent": {"Te 5p": 50, "Ti 3d": 42, "Te 5s": 3, "the rest": 4}, "shares_of_the_highest_filled_state_percent": {"Te 5p": 78, "Ti 3d": 14, "Te 5s": 5, "the rest": 3}, "shares_of_the_lowest_empty_state_percent": {"Ti 3d": 45, "Te 5p": 42, "Te 5s": 9, "the rest": 5}}, "structure": {"cell": {"a": 13.755, "b": 3.887, "c": 8.716, "beta": 127.55}, "sites": [["Ti", "2a", 0, 0, 0], ["Te", "2a", 0.0513, 0, 0.729], ["Te", "2a", 0.3631, 0, 0.6899], ["Te", "2a", 0.5093, 0, 0.2519], ["Te", "2a", 0.6895, 0, 0.1889], ["Te", "2a", 0.7535, 0, 0.9081]], "relaxed_in": "r²SCAN+rVV10", "starting_structure": "a calculated one from the Alexandria database"}, "ground_state": {"method": "r²SCAN+rVV10", "program": "our DFT code", "energy_above_hull_meV_per_atom": 42, "magnetic_order": "none"}, "notes_on_the_results": {"notes": ["The remaining notes are on the crystal's structure and ground state.", "Another structure of this formula, one built by analogy with a form of HfTe₅, in space group Cmcm, lies 37 meV per atom below the crystal.", "In r²SCAN+rVV10, a gap as narrow as this crystal's is often half the real one, or less."]}, "run_times": {"this_property": ["Our DFT code, r²SCAN+rVV10 single point with density of states (6 atoms, 8×8×8 k-mesh, 16×16×16 k-mesh for the density of states): 91 s on 16 vCPUs (AMD EPYC)."]}}